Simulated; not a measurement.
{"material": "amorphous SiO₂/largely crystalline HfO₂ with an oxide layer of 75% Ce and 25% Sr", "family": "dipole layers between amorphous silica and largely crystalline hafnia", "design": {"dopant": "Sr", "codopant": "Ce", "share": 75}, "added_cations_1e14_per_cm2": {"Ce": 5.44, "Sr": 1.81}, "method": "Learned potentials made this structure. NEP89 quenched the two films, and PET-MAD relaxed them, and then, with every mass set to 25 u, melted the middle of the stack at 5000 K, held it at 3200 K for 4.5 ps, cooled it to 1400 K in 9 ps and then to 100 K, and relaxed it. r²SCAN at 500 eV (PAW, Γ point, dipole correction) then relaxed it for up to 12 steps, towards 0.12 eV/Å. Atoms tagged 0 stayed where the potentials put them, and those tagged 2 moved as one body. The undoped stacks' and crystalline oxides' values were calculated beforehand in the DFT code, with the same PAW files. A threshold shift is the vacuum step of a blank, which is the same stack with a layer of HfO₂, less this stack's.", "check_against_measurements": "This method missed its check: for six elements, differences between mean shifts were 0.32 V off, where 0.25 was allowed and predicting no change gives 0.44. That supports a large change's direction, and not its size. The other quantities are unchecked. No measured shift was compared for Ce. Measured with Sr alone, in other stacks: the most negative of five caps of unknown dose (Kirsch et al., Applied Physics Letters, 2008), whose shifts were 0.25 to 0.6 V in size (Sivasubramani et al., VLSI Symposium 2007).", "limits": "There is no silicon channel, gate metal or fixed charge, and the layer was put at the interface by hand. The potentials have no explicit long-range electrostatics. PET-MAD's energies favour large dipoles more than r²SCAN's do, so it probably exaggerates differences between layers. The slab's free faces can set its gap. The melt's height is fixed by an assumed volume for each oxide, which the added thickness mostly repeats.", "note": "This is one small glass. Its step scatters from glass to glass by 0.6 to 1.2 V, depending on the layer, so only the mean of many is a prediction. A state's shares are as the DFT code divides it among the atoms, and another division would give other shares.", "zero_of_the_shifts": "The blank only adds HfO₂ to HfO₂, which should shift nothing, yet its vacuum step lies 0.26 ± 0.05 V from that of the stack with no layer, for an unknown cause. So the zero of these shifts is unsure by about that much, and those from the blank were mostly more negative than the measured ones.", "threshold_shift_of_all_cells_V": {"mean": -0.599, "standard_error": 0.063, "cells": 122, "mean_from_the_stack_with_no_layer": -0.347}, "r2SCAN": {"vacuum_step_hafnia_less_silica_eV": -0.974, "slab_gap_eV": 1.515, "highest_filled_state_shares": {"O": 0.95, "Si": 0.0, "Hf": 0.05, "Ce": 0.0, "Sr": 0.0}, "lowest_empty_state_shares": {"O": 0.03, "Si": 0.0, "Hf": 0.0, "Ce": 0.97, "Sr": 0.0}, "threshold_shift_V": -0.44, "largest_force_left_eV_per_angstrom": 0.073, "dopants": {"Ce": {"effective_coordination_number": 5.27, "oxygen_bond_angstrom": 2.244, "share_of_its_oxygens_on_Si": 0.48, "share_of_its_oxygens_on_Hf": 0.39}, "Sr": {"effective_coordination_number": 4.9, "oxygen_bond_angstrom": 2.571, "share_of_its_oxygens_on_Si": 0.73, "share_of_its_oxygens_on_Hf": 0.18}}, "Si_O_Si_bridges": 39, "oxygens_on_one_Si": 18, "O_O_bonds": 0}, "structure_from_the_learned_potentials": {"cell_angstrom": [10.5, 10.5, 29.0], "elements": "O O O O O Si Si O Si Si Si O Si Si O O O Si O Si Si O O Si Si Si O O O O O Si O O O O O O O O Si O O O Si O O O O O O O O Si O O O Si Si O Si Si Si O Si O Si O O O O O Hf O O O Hf O Hf O O O O O O O Hf O O O Hf Hf O O O O Hf O O O O O O Hf Hf O Hf O Hf O O Hf O O Hf Hf O O Hf O Hf O Hf O Hf O Hf O O Hf O Hf O O Hf O O O O O O O Hf Hf Ce Sr O O O O O O Sr O Ce O O O O Ce Ce O Ce O Ce O", "tags": "1010110000001111001011010011000100110011101000010101110010110100101101102112222212121122122122212121111111122221112221122112111222121212212112111111111111111111111111", "positions_angstrom": [[7.871, 5.512, 12.221], [6.463, 9.793, 5.032], [6.816, 3.538, 10.751], [7.145, 3.904, 5.413], [5.957, 2.878, 13.103], [9.472, 0.936, 8.814], [5.062, 9.721, 5.87], [4.737, 3.018, 5.956], [2.286, 0.317, 5.95], [1.471, 7.931, 7.219], [6.609, 5.971, 8.305], [3.157, 4.156, 7.686], [9.753, 4.91, 15.57], [7.636, 4.956, 10.758], [1.393, 8.058, 8.845], [4.764, 4.849, 11.841], [5.326, 6.929, 7.931], [5.747, 4.28, 6.148], [3.278, 7.025, 11.433], [3.699, 2.698, 7.146], [3.25, 5.427, 11.529], [4.284, 2.487, 10.975], [3.79, 0.089, 5.314], [5.457, 3.369, 11.667], [8.681, 3.822, 5.981], [6.807, 9.943, 8.299], [0.21, 0.229, 9.699], [5.121, 8.95, 11.922], [4.597, 8.189, 5.76], [6.177, 4.528, 7.699], [0.676, 4.201, 8.325], [4.224, 1.345, 9.816], [8.748, 3.639, 7.601], [8.982, 10.395, 5.093], [0.627, 5.024, 14.683], [6.775, 5.99, 9.878], [1.889, 9.407, 6.661], [8.011, 6.479, 7.584], [9.632, 2.372, 9.593], [7.887, 0.621, 8.858], [2.144, 4.045, 8.944], [4.516, 2.015, 8.365], [5.414, 8.405, 18.051], [9.978, 0.842, 7.309], [9.97, 1.032, 5.693], [5.452, 10.163, 7.409], [8.366, 7.775, 5.27], [1.974, 2.537, 9.519], [2.732, 6.909, 6.966], [2.209, 4.79, 12.57], [0.962, 0.732, 5.086], [0.455, 2.439, 18.16], [2.885, 0.353, 10.008], [1.474, 1.196, 10.276], [9.45, 2.54, 5.334], [2.49, 1.681, 6.823], [4.583, 7.198, 14.037], [7.912, 9.303, 5.611], [6.224, 9.785, 11.047], [6.732, 8.994, 9.66], [9.066, 6.73, 6.325], [4.255, 8.61, 13.27], [4.341, 6.862, 6.621], [4.889, 5.607, 5.716], [2.412, 0.983, 20.349], [9.337, 5.275, 5.643], [9.692, 3.833, 8.877], [7.243, 10.488, 12.043], [0.046, 7.358, 6.655], [2.68, 5.036, 10.043], [9.11, 4.832, 10.007], [7.828, 9.237, 7.245], [9.595, 9.384, 22.428], [7.14, 9.452, 19.511], [0.3, 7.486, 11.774], [0.207, 0.634, 22.149], [6.926, 7.634, 23.519], [5.775, 2.384, 23.958], [4.335, 2.382, 22.439], [2.967, 9.376, 23.901], [8.924, 8.386, 17.643], [0.522, 5.884, 23.964], [3.3, 1.489, 14.156], [5.775, 5.887, 23.958], [6.729, 2.085, 19.837], [6.161, 2.731, 15.805], [6.927, 4.135, 23.524], [2.965, 5.879, 23.912], [9.685, 9.752, 20.314], [0.208, 4.132, 22.152], [9.592, 2.384, 22.431], [0.106, 9.453, 18.565], [2.93, 0.632, 21.953], [5.455, 4.132, 22.142], [2.966, 2.374, 23.917], [4.488, 9.297, 20.304], [9.593, 5.884, 22.427], [9.91, 5.386, 17.097], [0.523, 2.381, 23.968], [3.223, 8.899, 16.825], [5.691, 4.202, 19.185], [5.465, 0.414, 10.118], [4.449, 6.063, 16.866], [0.481, 3.633, 19.722], [4.067, 5.175, 18.573], [3.191, 0.872, 17.0], [7.281, 9.492, 17.197], [5.456, 7.63, 22.133], [4.338, 5.88, 22.438], [2.932, 7.62, 21.953], [8.214, 2.388, 23.896], [6.0, 7.8, 19.924], [1.175, 1.387, 11.806], [4.54, 6.314, 20.169], [1.675, 7.629, 23.538], [1.673, 4.129, 23.544], [8.183, 4.134, 21.939], [0.501, 7.575, 18.9], [2.41, 2.614, 17.494], [8.182, 0.638, 21.939], [6.924, 0.635, 23.522], [7.406, 6.335, 19.351], [4.046, 10.032, 18.396], [8.214, 9.385, 23.889], [9.346, 6.616, 18.491], [2.196, 4.363, 18.82], [5.999, 2.58, 17.856], [2.93, 4.122, 21.96], [0.524, 9.382, 23.965], [4.34, 9.38, 22.43], [9.28, 2.515, 20.319], [1.675, 0.63, 23.54], [1.92, 10.235, 19.433], [0.211, 7.635, 22.144], [7.637, 4.08, 19.801], [5.775, 9.384, 23.952], [8.215, 5.888, 23.891], [10.171, 3.583, 12.588], [8.185, 7.632, 21.936], [4.662, 9.638, 14.551], [9.195, 3.38, 15.446], [5.453, 0.634, 22.137], [8.115, 0.647, 19.894], [4.753, 7.809, 16.049], [10.122, 5.643, 12.78], [6.428, 5.233, 14.262], [7.862, 3.442, 17.965], [2.681, 9.03, 13.092], [6.683, 8.133, 15.887], [0.276, 1.045, 14.308], [1.514, 2.735, 15.796], [3.708, 1.494, 19.527], [9.214, 1.313, 12.299], [4.205, 3.446, 17.372], [1.819, 8.47, 10.912], [8.761, 5.831, 14.673], [1.477, 2.227, 20.689], [5.748, 0.499, 17.607], [8.868, 0.414, 18.042], [9.724, 1.527, 16.26], [2.276, 10.414, 15.191], [9.634, 5.195, 20.02], [5.812, 1.162, 14.613], [7.683, 0.328, 15.612], [1.56, 2.902, 13.631], [0.616, 10.275, 16.708]]}, "structure_after_r2SCAN": {"cell_angstrom": [10.5, 10.5, 29.0], "elements": "O O O O O Si Si O Si Si Si O Si Si O O O Si O Si Si O O Si Si Si O O O O O Si O O O O O O O O Si O O O Si O O O O O O O O Si O O O Si Si O Si Si Si O Si O Si O O O O O Hf O O O Hf O Hf O O O O O O O Hf O O O Hf Hf O O O O Hf O O O O O O Hf Hf O Hf O Hf O O Hf O O Hf Hf O O Hf O Hf O Hf O Hf O Hf O O Hf O Hf O O Hf O O O O O O O Hf Hf Ce Sr O O O O O O Sr O Ce O O O O Ce Ce O Ce O Ce O", "tags": "1010110000001111001011010011000100110011101000010101110010110100101101102112222212121122122122212121111111122221112221122112111222121212212112111111111111111111111111", "positions_angstrom": [[7.87, 5.436, 12.229], [6.463, 9.793, 5.032], [6.802, 3.519, 10.706], [7.145, 3.904, 5.413], [6.007, 2.827, 13.065], [9.478, 0.92, 8.818], [5.062, 9.721, 5.87], [4.737, 3.018, 5.956], [2.286, 0.317, 5.95], [1.471, 7.931, 7.219], [6.609, 5.971, 8.305], [3.157, 4.156, 7.686], [9.762, 5.025, 15.536], [7.629, 4.932, 10.748], [1.394, 8.062, 8.838], [4.755, 4.81, 11.845], [5.326, 6.929, 7.931], [5.747, 4.28, 6.148], [3.354, 7.041, 11.385], [3.699, 2.698, 7.146], [3.271, 5.448, 11.515], [4.292, 2.447, 10.983], [3.79, 0.089, 5.314], [5.468, 3.345, 11.65], [8.681, 3.822, 5.981], [6.807, 9.943, 8.299], [0.235, 0.222, 9.676], [5.135, 9.001, 11.899], [4.597, 8.189, 5.76], [6.177, 4.528, 7.699], [0.676, 4.201, 8.325], [4.255, 1.324, 9.807], [8.748, 3.639, 7.601], [8.982, 10.395, 5.093], [0.634, 5.082, 14.642], [6.774, 5.981, 9.882], [1.889, 9.407, 6.661], [8.011, 6.479, 7.584], [9.634, 2.363, 9.587], [7.894, 0.611, 8.856], [2.143, 4.042, 8.944], [4.516, 2.015, 8.365], [5.447, 8.565, 17.996], [9.978, 0.842, 7.309], [9.97, 1.032, 5.693], [5.452, 10.163, 7.409], [8.366, 7.775, 5.27], [1.971, 2.544, 9.542], [2.732, 6.909, 6.966], [2.202, 4.892, 12.568], [0.962, 0.732, 5.086], [0.44, 2.575, 18.108], [2.905, 0.349, 9.985], [1.488, 1.187, 10.272], [9.45, 2.54, 5.334], [2.49, 1.681, 6.823], [4.624, 7.251, 14.013], [7.912, 9.303, 5.611], [6.277, 9.762, 11.008], [6.726, 8.95, 9.623], [9.066, 6.73, 6.325], [4.278, 8.65, 13.243], [4.341, 6.862, 6.621], [4.889, 5.607, 5.716], [2.407, 1.135, 20.288], [9.337, 5.275, 5.643], [9.694, 3.824, 8.874], [7.365, 10.41, 11.951], [0.046, 7.358, 6.655], [2.689, 5.032, 10.041], [9.103, 4.825, 9.996], [7.828, 9.237, 7.245], [9.587, 9.56, 22.363], [7.134, 9.632, 19.463], [0.322, 7.502, 11.727], [0.2, 0.81, 22.083], [6.918, 7.81, 23.454], [5.767, 2.56, 23.893], [4.328, 2.558, 22.374], [2.959, 9.551, 23.836], [8.924, 8.524, 17.611], [0.515, 6.06, 23.899], [3.322, 1.573, 14.134], [5.768, 6.063, 23.893], [6.713, 2.233, 19.77], [6.141, 2.925, 15.762], [6.919, 4.31, 23.459], [2.958, 6.055, 23.847], [9.69, 9.922, 20.256], [0.2, 4.308, 22.086], [9.584, 2.56, 22.366], [0.104, 9.57, 18.534], [2.922, 0.808, 21.888], [5.447, 4.308, 22.077], [2.959, 2.55, 23.852], [4.488, 9.466, 20.232], [9.586, 6.06, 22.362], [9.947, 5.5, 17.061], [0.515, 2.557, 23.903], [3.244, 8.981, 16.777], [5.656, 4.34, 19.165], [5.518, 0.413, 10.088], [4.569, 6.159, 16.833], [0.474, 3.796, 19.658], [4.05, 5.306, 18.522], [3.201, 0.967, 16.898], [7.291, 9.653, 17.176], [5.449, 7.806, 22.068], [4.33, 6.056, 22.373], [2.925, 7.796, 21.887], [8.206, 2.564, 23.831], [6.002, 7.958, 19.887], [1.183, 1.333, 11.806], [4.546, 6.484, 20.084], [1.667, 7.805, 23.472], [1.666, 4.305, 23.479], [8.175, 4.31, 21.874], [0.501, 7.698, 18.863], [2.407, 2.695, 17.464], [8.175, 0.814, 21.874], [6.916, 0.811, 23.456], [7.397, 6.484, 19.301], [4.049, 10.158, 18.324], [8.206, 9.561, 23.824], [9.344, 6.747, 18.436], [2.178, 4.501, 18.747], [5.988, 2.752, 17.832], [2.923, 4.298, 21.895], [0.516, 9.558, 23.9], [4.332, 9.556, 22.365], [9.27, 2.689, 20.254], [1.668, 0.806, 23.474], [1.916, 10.382, 19.376], [0.203, 7.811, 22.078], [7.613, 4.264, 19.767], [5.767, 9.56, 23.886], [8.207, 6.064, 23.826], [10.227, 3.62, 12.523], [8.177, 7.808, 21.871], [4.642, 9.7, 14.514], [9.143, 3.524, 15.383], [5.445, 0.81, 22.072], [8.126, 0.822, 19.838], [4.808, 7.912, 16.013], [10.11, 5.707, 12.749], [6.489, 5.167, 14.34], [7.828, 3.64, 17.92], [2.696, 9.046, 13.052], [6.716, 8.324, 15.836], [0.276, 1.101, 14.284], [1.5, 2.771, 15.76], [3.68, 1.645, 19.419], [9.188, 1.374, 12.328], [4.173, 3.57, 17.325], [1.872, 8.484, 10.891], [8.798, 5.991, 14.654], [1.484, 2.39, 20.611], [5.734, 0.664, 17.508], [8.858, 0.564, 17.979], [9.738, 1.666, 16.218], [2.239, 10.462, 15.154], [9.626, 5.365, 19.97], [5.743, 1.258, 14.686], [7.67, 0.515, 15.56], [1.576, 2.967, 13.581], [0.627, 10.38, 16.68]]}, "run_times": ["melt and quench of 2 cells with the learned potential PET-MAD, 64 runs (166 atoms): 2,033 to 5,588 s each on 4 vCPUs (AMD EPYC, Intel Xeon).", "r²SCAN relaxation, 128 runs (166 atoms): 487 to 14,001 s each on 16 vCPUs (AMD EPYC, Intel Xeon).", "HSE06 single point, 4 runs (166 atoms): 531 to 1,068 s each on 16 vCPUs (AMD EPYC, Intel Xeon)."]}